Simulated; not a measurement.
{"formula": "MgCrSF5", "space_group": "P-1", "property": "band gap and magnetic moments under pressure", "method": {"name": "r²SCAN+U (U = 1 eV on Cr), from cells of slightly less and more volume with the shape and atoms relaxed, at 0 K", "program": "dft", "known_error": "In our tests of r²SCAN on nine mostly stiff crystals without moments, the gap's dE/d ln V was on average 1.0 eV from the measured one and its dE/dP 7 meV per GPa, though a soft crystal's error per GPa can be many times that, and those tests say nothing of a magnet's slopes."}, "notes": ["The remaining notes are on the crystal's structure and ground state.", "In our tests on five chlorides and bromides, the gap in r²SCAN with a U was up to 1.5 eV too narrow. We have tested no fluoride, whose gap may be several eV too narrow.", "r²SCAN+U can choose the wrong magnetic order, or give one to a crystal that really has none."], "caution": "Some of these results are doubtful; see the notes after them.", "structure": {"cell": {"a": 5.456, "b": 6.394, "c": 7.351, "alpha": 109.01, "beta": 92.08, "gamma": 114}, "sites": [["Mg", "2i", 0.2886, 0.5563, 0.4111], ["Cr", "1a", 0, 0, 0], ["Cr", "1b", 0, 0, 0.5], ["S", "2i", 0.4837, 0.1446, 0.0101], ["F", "2i", 0.0249, 0.7036, 0.4921], ["F", "2i", 0.0457, 0.9306, 0.2322], ["F", "2i", 0.0734, 0.3323, 0.1485], ["F", "2i", 0.3855, 0.1638, 0.6035], ["F", "2i", 0.4907, 0.632, 0.6653]], "relaxed_in": "r²SCAN+U (U = 1 eV on Cr)", "starting_structure": "a calculated one from the Alexandria database"}, "values": {"gap_slope_with_pressure_meV_per_GPa": 7.7, "gap_slope_with_log_volume_eV": -0.39, "least_direct_gap_slope_with_log_volume_eV": -0.76, "log_moment_slope_with_log_volume": 0.02, "hydrostatic_bulk_modulus_GPa": 51.0}, "ground_state": {"method": "r²SCAN+U", "program": "dft", "energy_above_hull_meV_per_atom": 186, "band_gap_eV": 1.14, "magnetic_order": "antiferromagnetic"}, "notes_on_the_results": {"notes": ["With 2% less and more volume (steps of 0.02 in ln V), and the shape and atoms relaxed, in the same magnetic order, the pressure changes by +1.06 and −0.98 GPa, which is a bulk modulus of 51.0 GPa. Each 1% of volume changes a by 0.31%, b by 0.43% and c by 0.37%, and the angles too.", "The r²SCAN+U gap changes by +8 meV when squeezed and by −8 meV when stretched, so dE/d ln V is −0.39 eV and dE/dP is 7.7 meV per GPa.", "The least direct gap changes by +16 meV when squeezed and by −15 meV when stretched, so its dE/d ln V is −0.76 eV and its dE/dP is 15.0 meV per GPa.", "The integral of the spin density's size, which is 0.40 μB per atom, changes by −0.04% when squeezed and by +0.05% when stretched, so d ln m/d ln V is 0.02.", "A slope of under 1 eV in the volume is within the method's error, so even its sign is unsure.", "The remaining notes are on the crystal's structure and ground state.", "The crystal's relaxation began in space group P1 with 16 atoms in the primitive cell, and ended within 0.03 Å of the higher symmetry of space group P-1."]}, "run_times": {"this_property": ["r²SCAN+U relaxation in a fixed cell, 9 runs (32 atoms, 90 k-points, spin-polarised): from 1.9 min (1 step) to 6.2 min (5 steps) on 16 vCPUs (Intel Xeon), summing to 31 min.", "r²SCAN+U single point with band energies, 3 runs (32 atoms, 90 k-points, bands at 42 k-points, spin-polarised): 2.1 to 2.3 min each on 16 vCPUs (Intel Xeon), summing to 6.7 min.", "Together these used 10 vCPU-hours."]}}